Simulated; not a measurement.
{"formula": "HfPdPtGa", "space_group": "F-43m", "property": "relaxed structure and formation energy", "method": {"name": "r²SCAN", "program": "dft", "known_error": "On alloys and other crystals with few anions or none in our tests, it missed measured formation enthalpies by 0.05 eV per atom and volumes by 1.5% on average. Its competing phases and elements may have used any of our builds. Put on one zero, their energies agreed within 0.13 meV per atom in nine of ten, but about one magnetic run in fifty ended in another state."}, "notes": ["A learned potential took the relaxation's first steps, and DFT finished it. No distortion of lower symmetry was looked for, except any that an order of spins or orbitals brings, so the crystal may be unstable against one.", "The values with spin–orbit coupling rest on a further run, with no atom moved. All the others leave it out.", "The hull is built from a list of measured and predicted phases of these elements, in the same method. Most of those were relaxed by a learned potential and then loosely by DFT, which in a few left the potential's cell as it was.", "In our tests the cohesive energies of 22 transition metals missed by 0.4 eV per atom on average, and a compound carries its elements' errors in proportion.", "The states at the Fermi level are averaged over about 0.1 eV.", "Our list of phases has no other structure of this formula, so none was compared."], "values": {"formation_energy_eV_per_atom": -0.863, "energy_above_hull_meV_per_atom": 100, "cohesive_energy_eV_per_atom": 5.61, "band_gap_eV": 0.0, "states_at_fermi_level_per_eV_per_atom": 0.47, "unenhanced_sommerfeld_coefficient_mJ_per_K2_per_mol_of_atoms": 1.11, "density_g_per_cm3": 13.96, "volume_Å3_per_atom": 16.35, "magnetic_order": "none", "formation_energy_with_spin_orbit_eV_per_atom": -0.854, "band_gap_with_spin_orbit_eV": 0.0, "states_at_fermi_level_with_spin_orbit_per_eV_per_atom": 0.47, "dimensions_of_bonding": 3, "is_polar": false, "nearest_neighbours_Å": {"Hf–Pd": 2.77, "Hf–Pt": 2.77, "Pd–Ga": 2.77}, "neighbours": {"Hf": "4 Pd at 2.77 Å, 4 Pt at 2.77 Å and 6 Ga at 3.20 Å", "Pd": "4 Hf at 2.77 Å, 4 Ga at 2.77 Å and 6 Pt at 3.20 Å", "Pt": "4 Hf at 2.77 Å, 4 Ga at 2.77 Å and 6 Pd at 3.20 Å", "Ga": "4 Pd at 2.77 Å, 4 Pt at 2.77 Å and 6 Hf at 3.20 Å"}, "lowest_mixture_of_other_formulas": [{"formula": "HfPtGa", "space_group": "P-62c", "share_of_atoms": 0.375, "formation_energy_eV_per_atom": -1.044, "structure_is_from": "the Materials Project"}, {"formula": "HfPd3", "space_group": "P6_3/mmc", "share_of_atoms": 0.25, "formation_energy_eV_per_atom": -0.881, "structure_is_from": "the Materials Project"}, {"formula": "Pt2HfGa", "space_group": "P6_3/mmc", "share_of_atoms": 0.25, "formation_energy_eV_per_atom": -1.076, "structure_is_from": "Alexandria"}, {"formula": "PdGa", "space_group": "P2_13", "share_of_atoms": 0.125, "formation_energy_eV_per_atom": -0.656, "structure_is_from": "the Materials Project"}], "energy_above_that_mixture_meV_per_atom": 100}, "structure": {"cell": {"a": 6.395}, "sites": [["Hf", "4a", 0, 0, 0], ["Pd", "4c", 0.25, 0.25, 0.25], ["Pt", "4d", 0.75, 0.75, 0.75], ["Ga", "4b", 0.5, 0.5, 0.5]], "relaxed_in": "r²SCAN", "before_relaxation": {"source": "a calculated one from the Alexandria database", "space_group": "F-43m", "cell": {"a": 6.441}, "sites": [["Hf", "4a", 0, 0, 0], ["Pd", "4c", 0.25, 0.25, 0.25], ["Pt", "4d", 0.75, 0.75, 0.75], ["Ga", "4b", 0.5, 0.5, 0.5]]}}, "notes_on_the_results": {"notes": ["The formation energy is relative to hcp Hf, fcc Pd (ferromagnetic in r²SCAN, unlike the real metal; the moments lower that metal by about 10 meV per Pd atom), fcc Pt and α-Ga.", "No lower state came from starting with parallel or opposed spins."]}, "run_times": {"relaxation_and_ground_state": ["The learned potential PET-MAD, first guess at the structure, which DFT may not use (4 atoms): 14 s on 4 vCPUs (Intel Xeon).", "r²SCAN single point, 7 runs: from 6 s (4 atoms, 5×5×5 k-mesh, spin-polarised) to 17 s (8 atoms, 256 k-points, spin-polarised, light settings) on 4 vCPUs (AMD EPYC), summing to 65 s.", "r²SCAN relaxation, 2 runs (4 atoms, 4 steps): 11 s (8×8×8 k-mesh) and 17 s (15×15×15 k-mesh) on 4 vCPUs (AMD EPYC).", "r²SCAN single point with band energies (4 atoms, 9×9×9 k-mesh, bands at 132 k-points): 13 s on 4 vCPUs (AMD EPYC).", "r²SCAN single point with density of states (4 atoms, 13×13×13 k-mesh): 16 s on 4 vCPUs (AMD EPYC).", "r²SCAN+SOC single point with density of states (4 atoms, 13×13×13 k-mesh): 12 s on 16 vCPUs (AMD EPYC).", "Together these used 12 vCPU-minutes."]}}